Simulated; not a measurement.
{"formula": "K2ReI2Br4", "space_group": "C2/m", "property": "effective masses", "method": {"name": "r²SCAN+rVV10 without spin–orbit coupling or phonons, as the bare bands' conductivity masses, averaged over each edge's carriers at 300 K", "program": "The DFT code and BoltzTraP2 26.3.1"}, "notes": ["A carrier's mass is the harmonic mean over directions.", "The distance to the next band is the least at one k-point, among the states within 0.1 eV of the edge.", "Spin–orbit coupling on its heavy atoms can change the masses markedly.", "The moments are held in their order, which a real crystal may have lost at 300 K. Another order, even of nearly the same energy, can halve or double a heavy mass.", "The remaining notes are on the crystal's structure and ground state.", "Without a U, the gap in r²SCAN+rVV10 of a compound with moments on an open d shell can be several times too narrow.", "With spin–orbit coupling a gap in r²SCAN+rVV10 is usually too narrow, so it needn't be nearer the real one than the gap without.", "The magnetic orders were compared without spin–orbit coupling, which is strong on Re, and can change which is lowest.", "r²SCAN+rVV10 can choose the wrong magnetic order, or give one to a crystal that really has none."], "caution": "Some of these results are doubtful; see the notes after them.", "structure": {"cell": {"a": 13.063, "b": 7.392, "c": 7.538, "beta": 124.43}, "sites": [["K", "4i", 0.2499, 0, 0.7846], ["Re", "2a", 0, 0, 0], ["I", "4i", 0.2488, 0, 0.3155], ["Br", "8j", 0.0326, 0.2401, 0.7991]], "relaxed_in": "r²SCAN+rVV10", "starting_structure": "a calculated one, made by putting other elements into a structure from the Materials Project or the Crystallography Open Database and relaxing it with the learned potential PET-OMat"}, "values": {"electron_mass_mₑ": 3.3, "electron_masses_by_direction_mₑ": {"along b": 2.2, "at 3° from c": 2.5, "at 3° from the normal to the bc plane": 18}, "electron_density_of_states_mass_mₑ": 4.0, "effective_density_of_conduction_states_at_300_K_per_cm3": 2e+20, "distance_to_the_next_conduction_band_of_its_spin_eV": 0.01, "hole_mass_mₑ": 2.3, "hole_masses_by_direction_mₑ": {"along b": 1.5, "at 2° from c": 1.9, "at 2° from the normal to the bc plane": 10}, "hole_density_of_states_mass_mₑ": 3.4, "effective_density_of_valence_states_at_300_K_per_cm3": 1.6e+20, "distance_to_the_next_valence_band_of_its_spin_eV": 0.03}, "ground_state": {"method": "r²SCAN+rVV10", "program": "dft", "energy_above_hull_meV_per_atom": 8, "magnetic_order": "antiferromagnetic"}, "notes_on_the_results": {"notes": ["HSE06 puts a band edge in another valley, so the masses may differ from these.", "The magnetic cell is twice as large as the crystal's primitive cell. That folds the bands, so the next band can be the same one, brought from another wavevector."], "on_the_method": {"known_error": "We have no test on magnets or on bands as narrow as its electrons', whose masses depend strongly on the functional, and whose real carriers often hop as small polarons."}}, "run_times": {"this_property": ["r²SCAN+rVV10 single point with band energies, 5 runs (18 atoms, 64 k-points, spin-polarised): from 34 s (bands at 267 k-points) to 1.8 min (bands at 320 k-points) on 16 vCPUs, summing to 5.2 min.", "BoltzTraP2, band interpolation and Boltzmann transport (18 atoms, 16 bands, 493 irreducible k-points): 8 s on 4 vCPUs (Intel Xeon).", "Together these used 84 vCPU-minutes."]}}